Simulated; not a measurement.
{"title": "A matched pair for the selective deposition of HfO₂: HfCp(NMe₂)₃, with hexyne as the inhibitor, on Ru(0001) and on HfO₂", "precursor": "HfCp(NMe₂)₃ [(cyclopentadienyl)tris(dimethylamido)hafnium]", "inhibitor": "hexyne [3-hexyne]", "co-reactant": "H₂O [water]", "series": ["Selective deposition: each precursor, after hexyne [3-hexyne], on two surfaces. The first is bare Ru(0001), and the second is amorphous HfO₂ with 6.7 OH per nm²", "Selective deposition: HfCp(NMe₂)₃ [(cyclopentadienyl)tris(dimethylamido)hafnium], after each inhibitor, on two surfaces. The first is bare Ru(0001), and the second is amorphous HfO₂ with 6.7 OH per nm²"], "method": "Plane-wave PAW DFT, on periodic slabs. Learned potentials quenched any glass and proposed the poses and paths, and r²SCAN+rVV10 refined the lowest, so it gives the structures, bond lengths and charges. The other functionals' energies are single points on those structures, with hybrids only where the slab has a gap. A lower pose or path may exist, and only a few sorts of first reaction were searched. On a layer those were up to three sorts at what is left of the surface, and one attack on the inhibitor.", "known_errors": "Such calculations failed our test of whether they predict a measured selectivity. A kinetic rule, which we fixed beforehand, turned their energies into a call of growth on one surface, on the other, or with no selectivity. It was right for 22 of 50 published cases (44%), where always saying “no selectivity” is right for 25. Of the 25 selective cases it got 6 and had 3 backwards, and it called 9 of the other 25 selective. Where all the functionals agreed it was right for 19 of 38. On 24 further cases it got 11, as does that same guess. This tests the slabs, the energies and that rule together, and says nothing of any one energy's accuracy. The simpler comparisons of rates that are given here weren't tested themselves, and neither they nor the methods' agreement should be read as a forecast of whether or where a film grows. Each surface is one small, ideal patch, which is taken to stay as it is. A rate is that of the most reactive site that was found, however scarce, so a face with few such sites can seem as reactive as one with many. Steps, grain boundaries, dirt, later reactions, the precursor's decomposition in the gas and the growth of nuclei are left out, so a ratio of first steps' rates isn't a film's selectivity. This method's transition states missed our check against measurements: r²SCAN+rVV10 put 18 of 19, mostly of small molecules on silicon and metals, lower against the gas than experiments do, and was off by 0.38 eV on average (76% of their mean size, or 3.7 decades in a rate at 250 °C), and rev-vdW-DF2 by 0.30 eV (59%). A second check judged r²SCAN+rVV10's mean errors by pass marks that we fixed beforehand. Its measurements are mostly of small molecules, and its desorptions mostly of weakly bound ones, near 200 K. The 55 free-energy barriers to desorption from metals were 22% off, mostly too high, which passes, but is no better than guessing one value for all (rev-vdW-DF2 was 30% off, mostly too low, and misses). Without Au and Ag r²SCAN+rVV10's error is 32%, which would miss. The 31 on bare oxides and graphite were 18% off, which passes (rev-vdW-DF2 was 29% off, and misses). The 20 prefactors of desorption were 1.5 decades off, mostly too high, which only just passes, but is no better than guessing one value for all. The 16 free-energy barriers to a first reaction on metals were 26% off, mostly too low, which misses (rev-vdW-DF2 was 26% off, mostly too low, and misses). The 14 free-energy barriers to a layer's decomposition on metals were 51% off, mostly too high, which misses, and is no better than guessing one value for all (rev-vdW-DF2 was 50% off, and misses). The worst was four times too high, in a perfect layer that left its fragments no free site, and 3 more layers gave no value. The 10 chances that a precursor reacts at a collision were 4.2 decades off, too high in 8, which misses, and is no better than guessing one value for all (rev-vdW-DF2 was 4.0 decades off, too high in 8, and misses). About half of those references are our estimates from the dose that saturates a face, whereas the calculation is for its best site. The 12 chances that H₂ or CH₄ reacts at a collision with a metal were 1.6 decades off, too high in 12, which passes (rev-vdW-DF2 was 1.0 decades off, too high in 10, and passes). The 43 full layers' densities were 27% off, which misses. On metals the outcome was right for 42 of 43 molecules that react on heating, and 18 of 27 that leave whole, which misses. Another 5 of its slowest cases hadn't ended. No rate was checked for a precursor of Mo, Ru or Hf, on a native oxide, or for any precursor on a layer.", "definitions": "Energies are electronic ones, in eV, with no zero-point term. A binding energy, a top and a reaction energy count from the surface and the molecule apart, and are negative where they lie lower. A reaction's top is its highest saddle, or what stands in for one, and its products may lie higher still. Its barrier is that top above the whole molecule's bound state, as it's given. No barrier was searched between that state and the gas or a path's start, so the desorption barrier is taken as the binding's size. A reaction's values are those of the site where its path was followed, and its product may lie lower at another. A table of the fastest reaction's rates takes each method's own fastest at each temperature. But on a layer each reaction's way in from the gas was followed too, and gives the top where it's the harder step. A layer's loss counts from the intact layer, with any co-reactant apart. It's that of one of the better-held molecules, so a weaker one may go sooner, and the last ones later. A method that has no value for it is given r²SCAN+rVV10's in the fates. Those and the uptakes are a freshly dosed layer's, before any co-reactant. A star marks what is bound to the surface, and ·H a molecule or ligand that has taken up a hydrogen.", "rates": {"about": "Rates are by transition-state theory, from each named method's energies on r²SCAN+rVV10's structures, with a value for each temperature. The spread is the range of the methods' logarithms. rev-vdW-DF2 and optB88-vdW are close kin, so their agreement shows little. Gases are ideal, with their translation, rigid rotation, symmetry number and spin. Calculated vibrations are r²SCAN+rVV10's harmonic ones, of the whole molecule and of the surface's light atoms that it engages. A small imaginary one counts as real, and any under 50 cm⁻¹ is raised to that. Estimated vibrations come from a rule of ours, which turns a gas's rigid motions into soft vibrations and is fitted to calculated ones, so their prefactors are only typical ones. On 919 calculated states, most of them outside that fit, it misses the free energy's thermal part by 12% on average (about 13-fold in a rate at 280 °C), and by far more with bulky ligands, so it's shifted to match a like calculated state where there is one. For a bulky precursor that is bonded or reacting on an insulator's layer, that shift instead comes from fits of ours to how tightly its structure is held, made on about 4,000 calculated states. With each face left out in turn, they miss those states' thermal part by 5% on average (about threefold in a rate at 250 °C). They're less sure in the most crowded states, and at a top that is no saddle. On a conductor's layer the same fits are used, and are less sure, since they were made on insulators. They're corrected there by half of their mean miss on the clean face, for that precursor or else for others. Every site is taken to cover 0.2 nm², to match the calculated one, to ignore its neighbours and to trap each molecule that strikes it while it's empty. Desorption follows from that by detailed balance. “At once” marks a constant over kT/h, about 10¹³ s⁻¹, where this theory fails and no spread is given. A reaction's rate is how fast an unreacted site is converted for good, if that were its only reaction. A product can fall back until its by-product leaves, or until a further step uses it up, which is assumed to take a second. Only the time that a site spends unreacted is counted, so a rate can exceed that step's. A layer's group that leaves as a molecule counts as lost only once it's in the gas. An H atom that splits off an arriving molecule on a metal is assumed not to return. The rate includes the wait for a molecule, so it can't exceed the collisions, and methods that all reach that limit may still differ on the barrier. Tunnelling, other conformers and a weakly bound molecule's free gliding are left out, so the spread isn't the whole error. These are single steps on an ideal face, and not rates of growth.", "celsius": [150, 250, 350], "pressures_Pa": {"precursor": 10, "inhibitor": 100, "co-reactant": 100}}, "surfaces": {"Ru(0001)": {"is": "bare Ru(0001)", "work_function_eV": {"r²SCAN+rVV10": 5.15}}, "HfO₂": {"is": "amorphous HfO₂ with 6.7 OH per nm²", "note": "This is one patch of 1.2 nm² of one glass, whose sites differ from each other and from other patches'.", "slab's_band_edges_from_the_vacuum_eV": {"r²SCAN+rVV10": {"highest_filled": -5.69, "lowest_empty": -1.4}, "HSE06-D3(BJ)": {"highest_filled": -6.39, "lowest_empty": -1.07}}}}, "precursor_on_the_clean_surfaces": {"HfO₂": {"cell": "1.19 nm², 105 atoms before the gas, 1×1 k-points and 540 eV", "doubts": ["Some of these results are doubtful; see the notes after them."], "whole_molecule": {"held_by": "1 bond between its Hf and the face's O, 1 bond between its N and the face's Hf and 1 hydrogen bond between its N and the face's H", "shortest_distances_Å": {"its Hf to the face's O": 2.12, "its N to the face's Hf": 2.43, "its N to the face's H": 1.7}, "its_most_stretched_bond": "Hf–N, by 14%", "bader_charge_of_the_bound_molecule_e": 0.07, "binding_energy_eV": {"r²SCAN+rVV10": -1.75, "rev-vdW-DF2": -1.42, "optB88-vdW": -1.76, "HSE06-D3(BJ)": -1.78, "ωB97M-V": -1.88, "spread": "0.46 eV (26%)"}, "vibrations": "calculated"}, "fastest_reaction_by_r²SCAN+rVV10_at_250_C": {"equation": "O–H* + HfCp(NMe₂)₃ → O–Hf(C₅H₅)(NMe₂)₂* + HNMe₂", "doubts": ["Some of these results are doubtful; see the notes after them."], "sort": "exchange of its NMe₂ with the face's O–H", "lengths_at_its_top_Å": {"O–H, parting": 1.12, "H–N, forming": 1.45, "Hf–O, forming": 2.11}, "reaction_energy_with_the_by_product_in_the_gas_eV": {"r²SCAN+rVV10": -1.68, "rev-vdW-DF2": -1.4, "optB88-vdW": -1.63, "HSE06-D3(BJ)": -1.87, "ωB97M-V": -1.83, "spread": "0.47 eV (28%)"}, "the_same_with_the_product_settled_to_a_lower_form_which_the_rates_do_not_use_eV": {"r²SCAN+rVV10": -1.89, "rev-vdW-DF2": -1.62, "optB88-vdW": -1.85, "HSE06-D3(BJ)": -2.09, "ωB97M-V": -2.02, "spread": "0.47 eV (25%)"}, "desorption_barrier_of_the_by_product_eV": {"r²SCAN+rVV10": 0.79, "rev-vdW-DF2": 0.63, "optB88-vdW": 0.79, "HSE06-D3(BJ)": 0.6, "ωB97M-V": 0.87, "spread": "0.27 eV (34%)"}, "vibrations": "calculated", "log10_prefactor_per_second_at_250_C": 12.5, "notes_on_the_results": {"doubts": ["Another proposed path, which might be lower, came to nothing in DFT."]}}, "other_reactions": [{"equation": "HfCp(NMe₂)₃ → Hf(C₅H₅)(NMe₂)₂* + NMe₂*", "doubts": ["Some of these results are doubtful; see the notes after them."], "notes_on_the_results": {"doubts": ["No barrier was found.", "At 250 °C its product mostly falls back.", "Its path starts from a shallow minimum 1.08 eV above the bound molecule in r²SCAN+rVV10, so a molecule that has settled needs at least that much.", "On its path the molecule comes near its periodic image, so the values include that contact.", "Its reaction energy is that of a lower form of the product, to which no way was calculated."]}}, {"equation": "O–H* + HfCp(NMe₂)₃ → O–Hf(NMe₂)₃* + CpH", "doubts": ["Some of these results are doubtful; see the notes after them."], "r²SCAN+rVV10": {"reaction_energy_with_the_by_product_in_the_gas_eV": -0.36, "the_same_with_the_product_settled_to_a_lower_form_which_the_rates_do_not_use_eV": -1.19}, "notes_on_the_results": {"doubts": ["On its path the molecule comes near its periodic image, so the values include that contact."]}}], "notes_on_the_results": {"doubts": ["The face has rearranged under the bound molecule, in that 1 of its Hf–O bonds parted. The binding includes that, and no barrier to it was searched for."]}}}, "inhibitor_on_the_clean_surfaces": {"Ru(0001)": {"cell": "1.01 nm², 64 atoms before the gas, 3×3 k-points and 510 eV", "whole_molecule": {"held_by": "6 bonds between its C and the face's Ru", "shortest_distances_Å": {"its C to the face's Ru": 2.1}, "its_most_stretched_bond": "C–C, by 18%", "bader_charge_of_the_bound_molecule_e": -0.62, "binding_energy_eV": {"r²SCAN+rVV10": -3.57, "rev-vdW-DF2": -3.21, "optB88-vdW": -3.04, "spread": "0.53 eV (15%)"}, "vibrations": "calculated", "desorption": {"log10_prefactor_per_second_at_250_C": 18.8, "log10_rate_constant_per_second": {"r²SCAN+rVV10": [-23.7, -15.5, -10.0], "rev-vdW-DF2": [-19.3, -12.0, -7.1], "optB88-vdW": [-17.3, -10.4, -5.7], "spread": [6.4, 5.1, 4.3]}}}, "fastest_reaction_by_r²SCAN+rVV10_at_250_C": {"equation": "hexyne → C₆H₉* + H*, by C–H scission", "doubts": ["Some of these results are doubtful; see the notes after them."], "sort": "scission of one of its C–H bonds", "lengths_at_its_top_Å": {"C–H, parting": 1.59}, "bader_charge_of_the_gas's_atoms_at_its_end_e": -0.98, "barrier_eV": {"r²SCAN+rVV10": 0.36, "rev-vdW-DF2": 0.35, "optB88-vdW": 0.42, "spread": "0.07 eV (19%)"}, "top_eV": {"r²SCAN+rVV10": -3.21, "rev-vdW-DF2": -2.86, "optB88-vdW": -2.62, "spread": "0.59 eV (18%)"}, "reaction_energy_eV": {"r²SCAN+rVV10": -3.83, "rev-vdW-DF2": -3.44, "optB88-vdW": -3.21, "spread": "0.62 eV (16%)"}, "vibrations": "calculated", "log10_prefactor_per_second_at_250_C": 13.2, "notes_on_the_results": {"doubts": ["By r²SCAN+rVV10 at 250 °C its H could return within a second, so its rate holds only if that H is carried off.", "Its reaction energy is that of a lower form of the product, to which no way was calculated."]}}, "log10_rate_of_the_fastest_reaction_per_site_per_second": {"r²SCAN+rVV10": [5.5, 5.4, 5.4], "rev-vdW-DF2": [5.5, 5.4, 5.4], "optB88-vdW": [5.5, 5.4, 5.4], "spread": [0.0, 0.0, 0.0]}}, "HfO₂": {"cell": "1.19 nm², 105 atoms before the gas, 1×1 k-points and 540 eV", "whole_molecule": {"held_by": "no bond or hydrogen bond, going by distances", "shortest_distances_Å": {"its C to the face's Hf": 2.91}, "bader_charge_of_the_bound_molecule_e": 0.02, "binding_energy_eV": {"r²SCAN+rVV10": -0.95, "rev-vdW-DF2": -0.77, "optB88-vdW": -1.01, "HSE06-D3(BJ)": -1.05, "ωB97M-V": -1.04, "spread": "0.28 eV (29%)"}, "vibrations": "calculated", "desorption": {"log10_prefactor_per_second_at_250_C": 17.0, "log10_rate_constant_per_second": {"r²SCAN+rVV10": [6.9, 8.8, 10.1], "rev-vdW-DF2": [9.0, 10.6, 11.6], "optB88-vdW": [6.2, 8.3, 9.6], "HSE06-D3(BJ)": [5.7, 7.9, 9.3], "ωB97M-V": [5.9, 8.0, 9.4], "spread": [3.3, 2.7, 2.3]}}}, "fastest_reaction_by_r²SCAN+rVV10_at_250_C": {"equation": "O–H* + hexyne → O–(hexyne·H)*", "doubts": ["Some of these results are doubtful; see the notes after them."], "sort": "addition of the face's O–H across its C≡C bond", "lengths_at_its_top_Å": {"O–H, parting": 0.99, "O–H, forming": 1.73, "O–C, forming": 2.08}, "bader_charge_of_the_gas's_atoms_at_its_end_e": 0.55, "barrier_eV": {"r²SCAN+rVV10": 1.72, "rev-vdW-DF2": 1.65, "optB88-vdW": 1.7, "HSE06-D3(BJ)": 1.89, "ωB97M-V": 1.97, "spread": "0.32 eV (19%)"}, "top_eV": {"r²SCAN+rVV10": 0.77, "rev-vdW-DF2": 0.88, "optB88-vdW": 0.69, "HSE06-D3(BJ)": 0.84, "ωB97M-V": 0.93, "spread": "0.24 eV (31%)"}, "reaction_energy_eV": {"r²SCAN+rVV10": -1.93, "rev-vdW-DF2": -1.78, "optB88-vdW": -1.92, "HSE06-D3(BJ)": -2.05, "ωB97M-V": -1.83, "spread": "0.27 eV (14%)"}, "vibrations": "calculated", "log10_prefactor_per_second_at_250_C": 10.8, "notes_on_the_results": {"doubts": ["Its top is that of an earlier step, on the one way that DFT traced back from its path's start, and another way might be lower."]}}, "log10_rate_of_the_fastest_reaction_per_site_per_second": {"r²SCAN+rVV10": [-10.8, -8.9, -7.6], "rev-vdW-DF2": [-12.0, -9.9, -8.5], "optB88-vdW": [-9.8, -8.1, -6.9], "HSE06-D3(BJ)": [-11.8, -9.6, -8.2], "ωB97M-V": [-12.8, -10.4, -8.9], "spread": [3.0, 2.3, 2.0]}}}, "inhibitor_layers": {"Ru(0001)": {"form": "a layer of C₆H₉ from hexyne, held by C–Ru bonds (hexyne → C₆H₉* + ½ H₂)", "molecules_in_the_cell": 5, "molecules_per_nm2": 3.2, "height_Å": 4.8, "bonds_to_the_face": {"C–Ru": {"for_each_molecule": 6.4, "mean_Å": 2.18}}, "share_of_the_face_hidden_from_above": 0.94, "widest_opening_from_above_Å": 0.9, "widest_opening_with_one_missing_Å": 1.8, "energy_of_adding_the_first_eV": {"r²SCAN+rVV10": -3.16, "rev-vdW-DF2": -2.88, "optB88-vdW": -2.71, "spread": "0.45 eV (14%)"}, "loss_by_H₂O": {"equation": "C₆H₉* + H₂O → hexyne + OH*", "doubts": ["Some of these results are doubtful; see the notes after them."], "top_eV": {"rev-vdW-DF2": 0.64, "optB88-vdW": 0.65}, "note": "In r²SCAN+rVV10 its top is crossed far faster than this, and the rate is set by the escape of what leaves.", "reaction_energy_with_the_by_product_adsorbed_eV": {"rev-vdW-DF2": -0.41, "optB88-vdW": -0.51}, "reaction_energy_with_the_by_product_in_the_gas_eV": {"r²SCAN+rVV10": 2.18, "rev-vdW-DF2": 2.01, "optB88-vdW": 1.82, "spread": "0.36 eV (17%)"}, "the_same_with_the_product_settled_to_a_lower_form_which_the_rates_do_not_use_eV": {"r²SCAN+rVV10": 1.91, "rev-vdW-DF2": 1.73, "optB88-vdW": 1.55, "spread": "0.36 eV (19%)"}, "vibrations": "calculated", "notes_on_the_results": {"doubts": ["A stretch of its way has no located saddle, and a higher one may lie there.", "The layer is crowded, in that its weakest molecule gains 1.7 eV less than a lone one in r²SCAN+rVV10. Any one molecule's loss can relieve that, so a fast loss may only thin the layer."]}}}, "HfO₂": {"no_layer": "No layer was built, since by r²SCAN+rVV10 the whole molecule leaves within a second even at 100 °C, and no reaction that was found would leave a lasting product within an hour at 1 kPa and up to 400 °C."}}, "precursor_on_a_full_layer": {"Ru(0001)": {"cell": "1.57 nm², with 175 atoms in the slab and its layer, 2×2 k-points and a cutoff of 510 eV", "not_searched": ["No attack on the inhibitor was searched, since none of the usual sorts suits it and this precursor."], "whole_molecule": {"held_by": "no bond or hydrogen bond, going by distances", "shortest_distances_Å": {"its Hf to an inhibitor's H": 3.17}, "height_of_its_Hf_above_the_undisturbed_layer's_highest_heavy_atom_Å": 3.1, "bader_charge_of_the_bound_molecule_e": 0.01, "binding_energy_eV": {"r²SCAN+rVV10": -0.86, "rev-vdW-DF2": -0.73, "optB88-vdW": -1.04, "spread": "0.31 eV (36%)"}, "vibrations": "estimated", "desorption": {"log10_prefactor_per_second_at_250_C": 19.1, "log10_rate_constant_per_second": {"r²SCAN+rVV10": [10.2, 11.9, 13.1], "rev-vdW-DF2": [11.8, "at once", "at once"], "optB88-vdW": [8.1, 10.2, 11.6], "spread": [3.7, null, null]}}}, "fastest_reaction_by_r²SCAN+rVV10_at_250_C": {"equation": "HfCp(NMe₂)₃ → C₁₁H₂₂HfN₃* + H*, by C–H scission", "doubts": ["Some of these results are doubtful; see the notes after them."], "sort": "scission of one of its C–H bonds", "lengths_at_its_top_Å": {"C–H, parting": 1.83}, "barrier_eV": {"r²SCAN+rVV10": 1.87, "rev-vdW-DF2": 2.0, "optB88-vdW": 2.07, "spread": "0.20 eV (11%)"}, "top_eV": {"r²SCAN+rVV10": 1.01, "rev-vdW-DF2": 1.27, "optB88-vdW": 1.04, "spread": "0.26 eV (26%)"}, "reaction_energy_eV": {"r²SCAN+rVV10": 0.38, "rev-vdW-DF2": 0.5, "optB88-vdW": 0.32, "spread": "0.18 eV (47%)"}, "vibrations": "estimated", "log10_prefactor_per_second_at_250_C": 11.2, "notes_on_the_results": {"doubts": ["By r²SCAN+rVV10 at 250 °C its H could return within a second, so its rate holds only if that H is carried off.", "Its product has a HfC₁₁H₂₂N₃ with no bond to the face or the layer. Whether that would stay wasn't calculated."]}}, "log10_rate_of_the_fastest_reaction_per_site_per_second": {"r²SCAN+rVV10": [-14.7, -12.7, -11.2], "rev-vdW-DF2": [-17.7, -15.1, -13.3], "optB88-vdW": [-14.9, -12.9, -11.4], "spread": [3.0, 2.4, 2.1]}}}, "precursor_on_a_layer_with_one_molecule_missing": {"Ru(0001)": {"cell": "1.57 nm², with 160 atoms in the slab and its layer, 2×2 k-points and a cutoff of 510 eV", "not_searched": ["No attack on the inhibitor was searched, since none of the usual sorts suits it and this precursor."], "whole_molecule": {"held_by": "no bond or hydrogen bond, going by distances", "shortest_distances_Å": {"its H to an inhibitor's C": 2.59}, "height_of_its_Hf_above_the_undisturbed_layer's_highest_heavy_atom_Å": 3.5, "bader_charge_of_the_bound_molecule_e": 0.02, "binding_energy_eV": {"r²SCAN+rVV10": -0.77, "rev-vdW-DF2": -0.65, "optB88-vdW": -0.93, "spread": "0.28 eV (36%)"}, "vibrations": "estimated", "desorption": {"log10_prefactor_per_second_at_250_C": 19.1, "log10_rate_constant_per_second": {"r²SCAN+rVV10": [11.3, 12.8, "at once"], "rev-vdW-DF2": [12.7, "at once", "at once"], "optB88-vdW": [9.4, 11.2, 12.5], "spread": [3.3, null, null]}}}, "fastest_reaction_by_r²SCAN+rVV10_at_250_C": {"equation": "HfCp(NMe₂)₃ → C₁₁H₂₂HfN₃* + H*, by C–H scission", "doubts": ["Some of these results are doubtful; see the notes after them."], "sort": "scission of one of its C–H bonds", "lengths_at_its_top_Å": {"C–H, parting": 1.7}, "barrier_eV": {"r²SCAN+rVV10": 1.03, "rev-vdW-DF2": 1.16, "optB88-vdW": 1.24, "spread": "0.21 eV (20%)"}, "top_eV": {"r²SCAN+rVV10": 0.26, "rev-vdW-DF2": 0.51, "optB88-vdW": 0.31, "spread": "0.25 eV (96%)"}, "reaction_energy_eV": {"r²SCAN+rVV10": -0.28, "rev-vdW-DF2": 0.08, "optB88-vdW": -0.08, "spread": "0.36 eV (129%)"}, "vibrations": "estimated", "log10_prefactor_per_second_at_250_C": 11.6, "notes_on_the_results": {"doubts": ["By r²SCAN+rVV10 at 250 °C its H could return within a second, so its rate holds only if that H is carried off."]}}, "log10_rate_of_the_fastest_reaction_per_site_per_second": {"r²SCAN+rVV10": [-5.3, -5.1, -4.8], "rev-vdW-DF2": [-8.3, -7.5, -6.8], "optB88-vdW": [-6.0, -5.5, -5.2], "spread": [3.0, 2.4, 2.0]}, "other_reactions": [{"equation": "HfCp(NMe₂)₃ → Hf(C₅H₅)(NMe₂)₂* + NMe₂*", "r²SCAN+rVV10": {"reaction_energy_eV": 0.81}, "notes_on_the_results": {"doubts": ["At 250 °C its product mostly falls back."]}}]}}, "comparison": {"about": "These are calculated steps on ideal slabs, and no forecast of whether or where a film grows, even where the methods agree. A rule that we built on such steps called 22 of 50 published cases of selective deposition rightly (44%), where always saying “no selectivity” gets 25. What follows comes from the same states as the rates above. The precursor's uptake is how often an empty site gains it for at least a second. Where the bound molecule stays that long, every collision is assumed to count, less any that a calculated saddle before that state turns back. Otherwise it's the collisions times the chance of its likeliest reaction that leaves its central atom there. It has a range where a product can fall back or carry that atom off, or where the whole molecule, if it ignored its neighbours, would fill most sites but leaves within a second, as the further step that uses that state up takes a second or no time. Where r²SCAN+rVV10 has a by-product leave within that second, its calculated exit is the further step, and gives no range. By our own criterion the inhibitor stays where a lone molecule takes the layer's form within 100 s at 100 Pa, and then can't return to the gas within a second. A form that loses an H to a metal, or an acidic one to a bare metallic nitride's N or a metal's adsorbed O (whose hop to the metal is assumed), stays instead unless it's over 0.2 eV uphill in free energy, with that H adsorbed or gone as H₂ at 0.1 Pa, and always where we lack the H's energy. The layer is then taken to be complete, unless heat removes one of its molecules, or takes one over the top of a scission on a metal (other than a β hydrogen's), within a second, which may only thin it, and the precursor then has no rate. Nor has it where a form that wouldn't last crosses such a top, or loses one of two fragments other than H, sooner than it returns to the gas. Otherwise, where no form stays the surface is taken to be clean, though a few molecules may still break there, and where only another form does, whose layer wasn't calculated, the precursor has no rate. A layer is full by our own cut-off on what a further molecule gains, and a missing molecule's site is as it was before the inhibitor came. Further bonds, cross-links and reactions of a molecule's leftover ligands are left out, and only a few sorts of loss were searched. A form that has given off a by-product is assumed not to return, though on a hydroxylated oxide it might, by taking a neighbouring OH's proton.", "the_inhibitor's_fate": {"Ru(0001)": {"note": "These leave out its decomposition, which has no calculated rate.", "r²SCAN+rVV10": ["stays unless it decomposes", "stays unless it decomposes", "stays unless it decomposes"], "rev-vdW-DF2": ["stays unless it decomposes", "stays unless it decomposes", "stays unless it decomposes"], "optB88-vdW": ["stays unless it decomposes", "stays unless it decomposes", "stays unless it decomposes"]}, "HfO₂": {"r²SCAN+rVV10": ["reacts too slowly to stay", "reacts too slowly to stay", "reacts too slowly to stay"], "rev-vdW-DF2": ["reacts too slowly to stay", "reacts too slowly to stay", "reacts too slowly to stay"], "optB88-vdW": ["reacts too slowly to stay", "reacts too slowly to stay", "reacts too slowly to stay"], "HSE06-D3(BJ)": ["reacts too slowly to stay", "reacts too slowly to stay", "reacts too slowly to stay"], "ωB97M-V": ["reacts too slowly to stay", "reacts too slowly to stay", "reacts too slowly to stay"]}}, "log10_of_the_precursor's_uptake_on_Ru(0001)_over_that_on_HfO₂": {"without the inhibitor": {"r²SCAN+rVV10": [0.0, 0.0, 0.0], "rev-vdW-DF2": [0.0, 0.0, 0.3], "optB88-vdW": [0.0, 0.0, 0.0], "spread": [0.0, 0.0, 0.3]}}, "at_250_C": {"the inhibitor": "By r²SCAN+rVV10, on Ru(0001) the inhibitor stays unless it decomposes, and on HfO₂ it reacts too slowly to stay. On Ru(0001) one more molecule would still lower the free energy, by about 0.1 eV, so a real layer may be denser, and may block better. On Ru(0001) no rate is given for the layer's loss by heat.", "without the inhibitor": "By r²SCAN+rVV10, on Ru(0001) the precursor binds by 3.5 eV and stays, and is assumed to be taken up at every collision, which is an upper limit, as any barrier on its way in is left out. On HfO₂ the precursor is taken up by reacting (O–H* + HfCp(NMe₂)₃ → O–Hf(C₅H₅)(NMe₂)₂* + HNMe₂), at about 10^4 s⁻¹. Its calculated uptake is within tenfold on the two by all 3 methods. It's over 1 s⁻¹ on both by all 3 methods."}}, "run_times": {"about": "Measured hours of all the calculations that this pair draws on, most of which other records share. A card is a GPU.", "programs": ["dft", "dft", "PET-MAD-S 1.6.0", "simple-dftd3 1.7"], "r²SCAN+rVV10": {"core_hours": 1259.06, "card_hours": 0.13}, "rev-vdW-DF2": {"core_hours": 179.42}, "optB88-vdW": {"core_hours": 166.99}, "HSE06-D3(BJ)": {"core_hours": 7.39, "card_hours": 0.11}, "ωB97M-V": {"core_hours": 21.68, "card_hours": 0.26}, "searches, and other runs": {"core_hours": 499.05, "card_hours": 0.28}}}